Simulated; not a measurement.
{"formula": "Cs3Tb2Br9", "space_group": "R-3c", "property": "lattice thermal conductivity", "of": {"temperature_K": 300}, "method": {"name": "the phonons' Boltzmann equation with three-phonon, four-phonon and isotope scattering, and wave-like tunnelling between branches, on forces from r²SCAN+rVV10", "program": "Our DFT code, phono3py 4.13 and FourPhonon 1.3, with our own scripts for the force constants", "known_error": "In our test of r²SCAN near 300 K on 7 crystals with such strongly damped phonons, it was typically a factor of 1.4 from the measured value, and mostly too low."}, "notes": ["The conductivity is a mean over directions, for the perfect lattice as it is at 0 K, whether or not that survives to this temperature.", "The force constants were fitted to the forces in 50 randomly displaced supercells, with Born charges found by perturbation theory in our DFT code with r²SCAN.", "The strongest bonds set the cubic forces' share, which says little of a loosely held atom.", "The carriers' medians are weighted by the heat that each mode carries, and that of the free path needn't be the product of the other two. These medians follow whichever modes still carry the heat, so more scattering can raise them.", "Branches are counted from the lowest at each wavevector.", "The phonons' mesh has 225 wavevectors, and a listed mode's share of the heat is that of all its equivalent wavevectors together. The modes nearest Γ also stand for the longer waves that the mesh misses, so their shares, and those of the lowest frequencies, depend on the mesh. The four-phonon rates are sampled at random, so the lifetime and share of a mode that is scattered mostly that way can be far off.", "Tunnelling between branches is in the conductivity, and is left out of the shares of the heat and of the medians.", "The 4f levels of Tb, which scatter phonons and hold heat in a real crystal, are left out.", "An element's sites are numbered in the order in which the structure lists them.", "Wavevectors q are in the reciprocal axes of the conventional cell.", "Our tests of these vibrations against measurement had no crystal with a partly filled 4f shell in the core.", "The remaining notes are on the crystal's structure and ground state.", "Tb is calculated as trivalent, with its 4f electrons held in the core, so their moment and levels are left out. Its PAW file is pslibrary's, regenerated with an added f projector that was set by agreement with VASP.", "The gap in r²SCAN+rVV10 is usually too narrow, but the 4f levels that are left out, above all Pr's and Tb's, can really lie inside a wide gap, and make the real one narrower still."], "caution": "Some of these results are doubtful; see the notes after them.", "structure": {"cell": {"a": 13.544, "c": 19.119}, "sites": [["Cs", "18e", 0.3375, 0, 0.25], ["Tb", "12c", 0, 0, 0.1485], ["Br", "18e", 0.8408, 0, 0.25], ["Br", "36f", 0.0067, 0.1812, 0.416]], "relaxed_in": "r²SCAN+rVV10", "starting_structure": "a measured one from the Crystallography Open Database"}, "values": {"conductivity_W_per_m_K": 0.29, "conductivity_by_axis_W_per_m_K": {"a": 0.27, "b": 0.27, "c": 0.32}, "isotopically_pure_conductivity_W_per_m_K": 0.29, "conductivity_in_100_nm_grains_W_per_m_K": 0.27, "conductivity_by_axis_within_one_100_nm_grain_W_per_m_K": {"a": 0.25, "b": 0.25, "c": 0.31}, "frequency_below_which_heat_is_carried_in_100_nm_grains_cm-1": {"50%": 24, "90%": 149}, "percent_of_heat_by_the_lowest_three_branches_in_100_nm_grains": 59, "lattice_thermal_diffusivity_mm2_per_s": 0.26, "isochoric_heat_capacity_MJ_per_m3_K": 1.12, "heat_carriers": {"median_free_path_nm": 4.5, "median_speed_km_per_s": 1.2, "median_lifetime_ps": 3.7, "percent_of_heat_capacity_that_carries_half_the_heat": 1.2}, "frequency_below_which_heat_is_carried_cm-1": {"50%": 22, "90%": 148}, "percent_of_heat_by_frequency_cm-1": {"0 to 20": 47, "20 to 40": 30, "40 to 60": 6, "60 to 80": 4, "80 to 100": 1, "100 to 120": 0, "120 to 140": 0, "140 to 160": 3, "160 to 180": 1, "180 to 200": 4, "over 200": 4}, "percent_of_heat_by_branch": {"1": 16, "2": 21, "3": 25, "4": 5, "5": 3, "6": 1, "7 to 84": 29}, "modes_that_carry_the_most_heat": [{"branch": 3, "at": "q = (1/5, 0, 0)", "equivalent_wavevectors": 6, "frequency_cm-1": 14, "speed_km_per_s": 2.4, "lifetime_ps": 13, "percent_of_heat": 8.4}, {"branch": 2, "at": "q = (1/5, 0, 0)", "equivalent_wavevectors": 6, "frequency_cm-1": 8, "speed_km_per_s": 1.4, "lifetime_ps": 19, "percent_of_heat": 4.2}, {"branch": 3, "at": "q = (0, 1/5, 1/3)", "equivalent_wavevectors": 6, "frequency_cm-1": 18, "speed_km_per_s": 2.1, "lifetime_ps": 6.2, "percent_of_heat": 2.7}, {"branch": 3, "at": "q = (1/5, 0, 1/3)", "equivalent_wavevectors": 6, "frequency_cm-1": 18, "speed_km_per_s": 2.1, "lifetime_ps": 5.7, "percent_of_heat": 2.5}, {"branch": 1, "at": "q = (1/5, 0, 0)", "equivalent_wavevectors": 6, "frequency_cm-1": 6, "speed_km_per_s": 1.0, "lifetime_ps": 19, "percent_of_heat": 2.3}, {"branch": 3, "at": "q = (1/5, 1/5, 0)", "equivalent_wavevectors": 6, "frequency_cm-1": 24, "speed_km_per_s": 2.3, "lifetime_ps": 5.1, "percent_of_heat": 2.3}, {"branch": 3, "at": "q = (0, 0, 1/3)", "equivalent_wavevectors": 2, "frequency_cm-1": 14, "speed_km_per_s": 2.3, "lifetime_ps": 9.8, "percent_of_heat": 2.2}, {"branch": 3, "at": "q = (1/5, 1/5, 1/3)", "equivalent_wavevectors": 12, "frequency_cm-1": 26, "speed_km_per_s": 1.9, "lifetime_ps": 3.7, "percent_of_heat": 2.1}], "heat_capacity_weighted_anharmonic_linewidth_percent_of_frequency": 6.4, "that_linewidth_without_four_phonon_scattering_percent": 3.8, "cubic_forces_at_classical_thermal_displacements_percent_of_harmonic": 24, "four_phonon_percent_of_heat_carrying_phonons_scattering": 21, "tunnelling_percent_of_conductivity": 40}, "ground_state": {"method": "r²SCAN+rVV10", "program": "our DFT code", "energy_above_hull_meV_per_atom": 0, "magnetic_order_without_4f_moments": "none"}, "notes_on_the_results": {"notes": ["The conductivity would be 21% higher without four-phonon scattering, and unchanged in the relaxation-time approximation.", "Our own correction for the longest sound waves, which phono3py's mesh samples poorly, gives 8% of the conductivity.", "The grains' walls are taken to scatter every phonon. The conductivity in grains includes 0.12 W/(m K) of tunnelling, which was calculated again with the walls' scattering added to the modes' widths. The values by axis within one grain include tunnelling.", "Tunnelling isn't calculated again for the mean values without four-phonon scattering and with one isotope of each element, but is held at 0.12 W/(m K).", "By the fitted force constants, the lowest optical mode at Γ is 20 cm⁻¹, moving the atoms mostly perpendicular to c, with 97% of its kinetic energy on Br (64% on Br2 and 33% on Br1); and the lowest mode of the waves that double the cell, at q = (0, 1/2, 1), is 20 cm⁻¹, moving the atoms mostly along c, with 61% of its kinetic energy on Br (39% on Br2 and 22% on Br1) and 31% on Tb. Under 40 cm⁻¹ the fit can be off by tens of cm⁻¹, and can hide a weak instability. A mode can be low because its atoms are heavy, so these shares needn't show which atom is held most loosely.", "At 300 K its phonons are strongly damped. Heat then also shifts their frequencies, which is left out, and can change the value by a third or more.", "A separate calculation of its harmonic spectrum, by frozen waves, found no imaginary mode at its own wavevectors."]}, "run_times": {"this_property": ["Drawing of randomly displaced supercells: 3 s on 4 vCPUs (AMD EPYC).", "Our DFT code, r²SCAN+rVV10 single point, 54 runs: from 10 s (84 atoms, 1 k-point) to 74 s (140 atoms, 4 k-points) on 16 vCPUs, summing to 23 min.", "Our DFT code, r²SCAN DFPT permittivity and Born charges with their ground state (28 atoms, 3×3×3 k-mesh): 2.6 min on 16 vCPUs (AMD EPYC).", "phono3py and FourPhonon, phonon Boltzmann transport with three-phonon scattering and randomly sampled four-phonon processes, after a fit of force constants to given forces (28 atoms, 225 three-phonon q-points): 4.9 min on 16 vCPUs (AMD EPYC).", "Together these used 8.2 vCPU-hours."]}}